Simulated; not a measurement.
{"formula": "Sc2SeS2", "space_group": "Immm", "property": "dielectric response", "method": {"name": "r²SCAN perturbation theory, at 0 K", "program": "dft"}, "notes": ["The indices and the reflectance, at normal incidence, hold well below the gap and above the vibrations, and the polarisability is by Clausius and Mossotti's relation. A single permittivity is a mean over directions, and the single index and the reflectance follow from the mean electronic permittivity. The principal indices are listed lowest first, and the birefringence is their spread.", "Tensors have x along a and y in the plane of a and b, and a Born tensor is that of the atom at its site's listed position, with a row for each direction of the field.", "The listed frequencies are harmonic, at Γ and transverse, with each degenerate set given once. Stability away from Γ wasn't calculated.", "The remaining notes are on the crystal's structure and ground state.", "The gap in r²SCAN is typically 20 to 30% too narrow, by our tests."], "caution": "Some of these results are doubtful; see the notes after them.", "structure": {"cell": {"a": 3.765, "b": 5.112, "c": 11.86}, "sites": [["Sc", "4i", 0, 0, 0.1631], ["Se", "2b", 0, 0.5, 0.5], ["S", "4j", 0.5, 0, 0.3098]], "relaxed_in": "r²SCAN", "starting_structure": "a calculated one, made by putting other elements into a structure from the Materials Project or the Crystallography Open Database and relaxing it with the learned potential PET-OMat"}, "values": {"static_permittivity": 18.5, "electronic_permittivity": 7.62, "ionic_permittivity": 10.9, "refractive_index": 2.76, "principal_refractive_indices": [2.673, 2.713, 2.89], "birefringence": 0.217, "reflectance_below_the_gap": 0.219, "electronic_polarisability_Å3_per_formula_unit": 18.8, "static_permittivity_tensor": [[22.5, 0, 0], [0, 18.3, 0], [0, 0, 14.7]], "electronic_permittivity_tensor": [[8.35, 0, 0], [0, 7.15, 0], [0, 0, 7.36]], "born_charges_e": [{"site": "Sc", "mean": 4.1, "tensor": [[4.5, 0, 0], [0, 4.09, 0], [0, 0, 3.72]]}, {"site": "Se", "mean": -2.81, "tensor": [[-4.02, 0, 0], [0, -0.75, 0], [0, 0, -3.65]]}, {"site": "S", "mean": -2.7, "tensor": [[-2.49, 0, 0], [0, -3.72, 0], [0, 0, -1.9]]}], "infrared_active_frequencies_cm-1": [78, 166, 215, 233, 274, 274], "permittivity_that_each_adds": [0.65, 1.54, 1.38, 3.18, 3.05, 1.08], "other_optical_frequencies_cm-1": [147, 148, 198, 245, 308, 327], "highest_polar_longitudinal_frequency_cm-1": 414}, "ground_state": {"method": "r²SCAN", "program": "dft", "energy_above_hull_meV_per_atom": 13, "magnetic_order": "none"}, "notes_on_the_results": {"notes": ["The k-mesh may be coarse for the vibrations. It wasn't refined further, since a small error in their forces would change the static permittivity by under 4%.", "Of the 10.9 that the ions add to the mean permittivity, 3.18 comes from the vibration at 233 cm⁻¹ (kinetic energy 58% S and 42% Sc), 3.05 from that at 274 cm⁻¹ (61% S and 39% Sc) and 1.54 from that at 166 cm⁻¹ (66% Se, 19% Sc and 15% S). The lowest vibration that adds 0.1 or more is at 78 cm⁻¹ (66% Se, 23% Sc and 11% S), and adds 0.65. The polar vibrations' mean frequency, weighted by what each adds and taken over inverse squares, is 188 cm⁻¹.", "The lowest optical vibration's kinetic energy is 66% Se, 23% Sc and 11% S, and the highest one's 91% S.", "The structure's symmetry forbids piezoelectricity."], "on_the_method": {"known_error": "In our tests against measurements, in r²SCAN, electronic permittivities over 5, in transition metals' compounds, were typically 16% too high (12 crystals), and static ones under 20 in those compounds were 13% off (10, mostly measured at room temperature)."}}, "run_times": {"this_property": ["r²SCAN DFPT Γ-point phonons, permittivity and Born charges with their ground state (5 atoms, 144 k-points, 144-point k-mesh for the density and further k-points of its own for the field's response): 17 s on 16 vCPUs (AMD EPYC)."]}}